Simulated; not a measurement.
{"series": "Ions by the loss of Me from AlMeX2, in the gas", "what_changes": "the ligand X", "about": "These values are gathered from the members' own records, and the series may have further members that aren't given here. A pair of members is compared in the methods that have both. The methods disagree on it if two put it in opposite orders, each by more than any stated margin, and it's otherwise too close to tell if one is within that margin. Signs are counted likewise. A percentage is null where the mean size is within the margin. Agreement between methods doesn't show that they're right.", "quantities": [{"quantity": "the threshold at 0 K of dissociative attachment, with the electron on what is lost, in eV", "methods_and_checks": ["A threshold is the least energy that an electron has to bring for the parts at rest, with no barrier or resonance calculated, and a negative one means that the step gives out energy. Single points in PySCF, in a triple-zeta basis with diffuse functions (quadruple zeta for CCSD(T)), on ωB97X-D3(BJ) structures, with a shared spin–orbit shift and, unless the value is vertical, zero-point energy. A member may never have been made. Each ion has the lowest form that any start reached. Other isomers weren't searched for, and may lie lower. Thresholds of attachment aren't checked against measurements."], "members": [{"member": "e⁻ + AlH2Me → AlH2 + CH3⁻ (X = H)", "ωB97M-V": 3.54, "PBE0-D3(BJ)": 3.43, "r²SCAN-D4": 3.35, "B2GP-PLYP-D3(BJ)": 3.48, "CCSD(T)": 3.44}, {"member": "e⁻ + AlMeF2 → AlF2 + CH3⁻ (X = F)", "ωB97M-V": 3.68, "PBE0-D3(BJ)": 3.57, "r²SCAN-D4": 3.48, "B2GP-PLYP-D3(BJ)": 3.6, "CCSD(T)": 3.57}, {"member": "e⁻ + AlMeCl2 → AlCl2 + CH3⁻ (X = Cl)", "ωB97M-V": 3.61, "PBE0-D3(BJ)": 3.5, "r²SCAN-D4": 3.42, "B2GP-PLYP-D3(BJ)": 3.54, "CCSD(T)": 3.53}, {"member": "e⁻ + AlMeBr2 → AlBr2 + CH3⁻ (X = Br)", "ωB97M-V": 3.53, "PBE0-D3(BJ)": 3.43, "r²SCAN-D4": 3.34, "B2GP-PLYP-D3(BJ)": 3.46, "CCSD(T)": 3.46}, {"member": "e⁻ + AlMeI2 → AlI2 + CH3⁻ (X = I)", "ωB97M-V": 3.44, "PBE0-D3(BJ)": 3.34, "r²SCAN-D4": 3.25, "B2GP-PLYP-D3(BJ)": 3.36, "CCSD(T)": 3.36}, {"member": "e⁻ + AlMe(NH2)2 → Al(NH2)2 + CH3⁻ (X = NH2, amido)", "ωB97M-V": 3.72, "PBE0-D3(BJ)": 3.56, "r²SCAN-D4": 3.48, "B2GP-PLYP-D3(BJ)": 3.61, "CCSD(T)": 3.57}, {"member": "e⁻ + AlMe(NMe2)2 → Al(NMe2)2 + CH3⁻ (X = NMe2, dimethylamido)", "ωB97M-V": 3.69, "PBE0-D3(BJ)": 3.53, "r²SCAN-D4": 3.43, "B2GP-PLYP-D3(BJ)": 3.58, "CCSD(T)": 3.55}, {"member": "e⁻ + AlMe(OH)2 → Al(OH)2 + CH3⁻ (X = OH, hydroxo)", "ωB97M-V": 3.65, "PBE0-D3(BJ)": 3.52, "r²SCAN-D4": 3.42, "B2GP-PLYP-D3(BJ)": 3.57, "CCSD(T)": 3.54}, {"member": "e⁻ + AlMe(OMe)2 → Al(OMe)2 + CH3⁻ (X = OMe, methoxo)", "ωB97M-V": 3.67, "PBE0-D3(BJ)": 3.53, "r²SCAN-D4": 3.44, "B2GP-PLYP-D3(BJ)": 3.56, "CCSD(T)": 3.55}], "agreement": {"margin": 0.05, "all methods": {"on_each_member's_sign": {"agree": 9, "disagree": 0}, "on_each_pair's_order": {"agree": 20, "disagree": 0, "too_close_to_tell": 16}}, "PBE0-D3(BJ) against ωB97M-V": {"on_each_member's_sign": {"agree": 9, "disagree": 0}, "on_each_pair's_order": {"agree": 22, "disagree": 0, "too_close_to_tell": 14}, "mean_difference": -0.124, "mean_absolute_difference_as_percent_of_the_mean_size": 3.4, "mean_absolute_difference_in_changes_between_members_as_percent_of_their_mean_size": 25.8}, "r²SCAN-D4 against ωB97M-V": {"on_each_member's_sign": {"agree": 9, "disagree": 0}, "on_each_pair's_order": {"agree": 23, "disagree": 0, "too_close_to_tell": 13}, "mean_difference": -0.213, "mean_absolute_difference_as_percent_of_the_mean_size": 5.9, "mean_absolute_difference_in_changes_between_members_as_percent_of_their_mean_size": 28.4}, "B2GP-PLYP-D3(BJ) against ωB97M-V": {"on_each_member's_sign": {"agree": 9, "disagree": 0}, "on_each_pair's_order": {"agree": 22, "disagree": 0, "too_close_to_tell": 14}, "mean_difference": -0.0856, "mean_absolute_difference_as_percent_of_the_mean_size": 2.4, "mean_absolute_difference_in_changes_between_members_as_percent_of_their_mean_size": 20.6}, "CCSD(T) against ωB97M-V": {"on_each_member's_sign": {"agree": 9, "disagree": 0}, "on_each_pair's_order": {"agree": 20, "disagree": 0, "too_close_to_tell": 16}, "mean_difference": -0.107, "mean_absolute_difference_as_percent_of_the_mean_size": 3.0, "mean_absolute_difference_in_changes_between_members_as_percent_of_their_mean_size": 30.4}}}, {"quantity": "the threshold at 0 K of dissociative ionisation, in eV", "methods_and_checks": ["A threshold is the least energy that an electron has to bring for the parts at rest, with no barrier or resonance calculated, and a negative one means that the step gives out energy. Single points in PySCF, in a triple-zeta basis with diffuse functions (quadruple zeta for CCSD(T)), on ωB97X-D3(BJ) structures, with a shared spin–orbit shift and, unless the value is vertical, zero-point energy. A member may never have been made. Each ion has the lowest form that any start reached. Other isomers weren't searched for, and may lie lower. The check that follows covers only the members that are marked as within it. On 16 measured thresholds of dissociative ionisation (of halomethanes, three hydrides and three carbonyls), ωB97M-V is off by a mean of 0.25 eV (2.1%), which passes the limit of 3% that was set beforehand, as do its trends."], "members": [{"member": "e⁻ + AlH2Me → AlH2⁺ + CH3 + 2 e⁻ (X = H)", "ωB97M-V": 10.56, "PBE0-D3(BJ)": 10.57, "r²SCAN-D4": 10.51, "B2GP-PLYP-D3(BJ)": 10.49, "CCSD(T)": 10.59}, {"member": "e⁻ + AlMeF2 → AlF2⁺ + CH3 + 2 e⁻ (X = F)", "ωB97M-V": 12.3, "PBE0-D3(BJ)": 12.29, "r²SCAN-D4": 12.15, "B2GP-PLYP-D3(BJ)": 12.22, "CCSD(T)": 12.26}, {"member": "e⁻ + AlMeCl2 → AlCl2⁺ + CH3 + 2 e⁻ (X = Cl)", "ωB97M-V": 11.4, "PBE0-D3(BJ)": 11.37, "r²SCAN-D4": 11.25, "B2GP-PLYP-D3(BJ)": 11.31, "CCSD(T)": 11.4}, {"member": "e⁻ + AlMeBr2 → AlBr2⁺ + CH3 + 2 e⁻ (X = Br)", "ωB97M-V": 11.07, "PBE0-D3(BJ)": 11.01, "r²SCAN-D4": 10.9, "B2GP-PLYP-D3(BJ)": 10.94, "CCSD(T)": 11.06}, {"member": "e⁻ + AlMeI2 → AlI2⁺ + CH3 + 2 e⁻ (X = I)", "ωB97M-V": 10.64, "PBE0-D3(BJ)": 10.54, "r²SCAN-D4": 10.42, "B2GP-PLYP-D3(BJ)": 10.43, "CCSD(T)": 10.56}, {"member": "e⁻ + AlMe(NH2)2 → Al(NH2)2⁺ + CH3 + 2 e⁻ (X = NH2, amido)", "ωB97M-V": 10.24, "PBE0-D3(BJ)": 10.2, "r²SCAN-D4": 10.11, "B2GP-PLYP-D3(BJ)": 10.17, "CCSD(T)": 10.28}, {"member": "e⁻ + AlMe(NMe2)2 → Al(NMe2)2⁺ + CH3 + 2 e⁻ (X = NMe2, dimethylamido)", "ωB97M-V": 9.89, "PBE0-D3(BJ)": 9.83, "r²SCAN-D4": 9.73, "B2GP-PLYP-D3(BJ)": 9.74, "CCSD(T)": 9.87}, {"member": "e⁻ + AlMe(OH)2 → Al(OH)2⁺ + CH3 + 2 e⁻ (X = OH, hydroxo)", "note": "Al(OH)2⁺ keeps 2 imaginary modes, of up to 89i cm⁻¹, which pushing the atoms that way didn't remove.", "ωB97M-V": 10.84, "PBE0-D3(BJ)": 10.83, "r²SCAN-D4": 10.71, "B2GP-PLYP-D3(BJ)": 10.75, "CCSD(T)": 10.84}, {"member": "e⁻ + AlMe(OMe)2 → Al(OMe)2⁺ + CH3 + 2 e⁻ (X = OMe, methoxo)", "ωB97M-V": 10.43, "PBE0-D3(BJ)": 10.41, "r²SCAN-D4": 10.3, "B2GP-PLYP-D3(BJ)": 10.26, "CCSD(T)": 10.4}], "agreement": {"margin": 0.05, "all methods": {"on_each_member's_sign": {"agree": 9, "disagree": 0}, "on_each_pair's_order": {"agree": 35, "disagree": 1}}, "PBE0-D3(BJ) against ωB97M-V": {"on_each_member's_sign": {"agree": 9, "disagree": 0}, "on_each_pair's_order": {"agree": 35, "disagree": 0, "too_close_to_tell": 1}, "mean_difference": -0.0356, "mean_absolute_difference_as_percent_of_the_mean_size": 0.3, "mean_absolute_difference_in_changes_between_members_as_percent_of_their_mean_size": 4.8}, "r²SCAN-D4 against ωB97M-V": {"on_each_member's_sign": {"agree": 9, "disagree": 0}, "on_each_pair's_order": {"agree": 35, "disagree": 1}, "mean_difference": -0.143, "mean_absolute_difference_as_percent_of_the_mean_size": 1.3, "mean_absolute_difference_in_changes_between_members_as_percent_of_their_mean_size": 6.0}, "B2GP-PLYP-D3(BJ) against ωB97M-V": {"on_each_member's_sign": {"agree": 9, "disagree": 0}, "on_each_pair's_order": {"agree": 35, "disagree": 1}, "mean_difference": -0.118, "mean_absolute_difference_as_percent_of_the_mean_size": 1.1, "mean_absolute_difference_in_changes_between_members_as_percent_of_their_mean_size": 7.1}, "CCSD(T) against ωB97M-V": {"on_each_member's_sign": {"agree": 9, "disagree": 0}, "on_each_pair's_order": {"agree": 35, "disagree": 0, "too_close_to_tell": 1}, "mean_difference": -0.0122, "mean_absolute_difference_as_percent_of_the_mean_size": 0.3, "mean_absolute_difference_in_changes_between_members_as_percent_of_their_mean_size": 5.2}}}, {"quantity": "the threshold at 0 K of dissociative attachment, with the electron on what remains, in eV", "methods_and_checks": ["A threshold is the least energy that an electron has to bring for the parts at rest, with no barrier or resonance calculated, and a negative one means that the step gives out energy. Single points in PySCF, in a triple-zeta basis with diffuse functions (quadruple zeta for CCSD(T)), on ωB97X-D3(BJ) structures, with a shared spin–orbit shift and, unless the value is vertical, zero-point energy. A member may never have been made. Each ion has the lowest form that any start reached. Other isomers weren't searched for, and may lie lower. Thresholds of attachment aren't checked against measurements."], "members": [{"member": "e⁻ + AlH2Me → AlH2⁻ + CH3 (X = H)", "ωB97M-V": 2.48, "PBE0-D3(BJ)": 2.36, "r²SCAN-D4": 2.29, "B2GP-PLYP-D3(BJ)": 2.5, "CCSD(T)": 2.38}, {"member": "e⁻ + AlMeF2 → AlF2⁻ + CH3 (X = F)", "ωB97M-V": 1.65, "PBE0-D3(BJ)": 1.6, "r²SCAN-D4": 1.57, "B2GP-PLYP-D3(BJ)": 1.67, "CCSD(T)": 1.63}, {"member": "e⁻ + AlMeCl2 → AlCl2⁻ + CH3 (X = Cl)", "ωB97M-V": 1.23, "PBE0-D3(BJ)": 1.21, "r²SCAN-D4": 1.2, "B2GP-PLYP-D3(BJ)": 1.25, "CCSD(T)": 1.23}, {"member": "e⁻ + AlMeBr2 → AlBr2⁻ + CH3 (X = Br)", "ωB97M-V": 1.0, "PBE0-D3(BJ)": 0.98, "r²SCAN-D4": 0.97, "B2GP-PLYP-D3(BJ)": 1.01, "CCSD(T)": 1.01}, {"member": "e⁻ + AlMeI2 → AlI2⁻ + CH3 (X = I)", "ωB97M-V": 0.73, "PBE0-D3(BJ)": 0.73, "r²SCAN-D4": 0.71, "B2GP-PLYP-D3(BJ)": 0.77, "CCSD(T)": 0.76}, {"member": "e⁻ + AlMe(NH2)2 → Al(NH2)2⁻ + CH3 (X = NH2, amido)", "ωB97M-V": 2.65, "PBE0-D3(BJ)": 2.55, "r²SCAN-D4": 2.47, "B2GP-PLYP-D3(BJ)": 2.6, "CCSD(T)": 2.54}, {"member": "e⁻ + AlMe(NMe2)2 → Al(NMe2)2⁻ + CH3 (X = NMe2, dimethylamido)", "ωB97M-V": 2.46, "PBE0-D3(BJ)": 2.36, "r²SCAN-D4": 2.26, "B2GP-PLYP-D3(BJ)": 2.46, "CCSD(T)": 2.38}, {"member": "e⁻ + AlMe(OH)2 → Al(OH)2⁻ + CH3 (X = OH, hydroxo)", "ωB97M-V": 2.2, "PBE0-D3(BJ)": 2.13, "r²SCAN-D4": 2.07, "B2GP-PLYP-D3(BJ)": 2.19, "CCSD(T)": 2.13}, {"member": "e⁻ + AlMe(OMe)2 → Al(OMe)2⁻ + CH3 (X = OMe, methoxo)", "ωB97M-V": 2.13, "PBE0-D3(BJ)": 2.05, "r²SCAN-D4": 1.99, "B2GP-PLYP-D3(BJ)": 2.14, "CCSD(T)": 2.08}], "agreement": {"margin": 0.05, "all methods": {"on_each_member's_sign": {"agree": 9, "disagree": 0}, "on_each_pair's_order": {"agree": 34, "disagree": 0, "too_close_to_tell": 2}}, "PBE0-D3(BJ) against ωB97M-V": {"on_each_member's_sign": {"agree": 9, "disagree": 0}, "on_each_pair's_order": {"agree": 35, "disagree": 0, "too_close_to_tell": 1}, "mean_difference": -0.0622, "mean_absolute_difference_as_percent_of_the_mean_size": 3.4, "mean_absolute_difference_in_changes_between_members_as_percent_of_their_mean_size": 6.0}, "r²SCAN-D4 against ωB97M-V": {"on_each_member's_sign": {"agree": 9, "disagree": 0}, "on_each_pair's_order": {"agree": 35, "disagree": 0, "too_close_to_tell": 1}, "mean_difference": -0.111, "mean_absolute_difference_as_percent_of_the_mean_size": 6.0, "mean_absolute_difference_in_changes_between_members_as_percent_of_their_mean_size": 10.3}, "B2GP-PLYP-D3(BJ) against ωB97M-V": {"on_each_member's_sign": {"agree": 9, "disagree": 0}, "on_each_pair's_order": {"agree": 34, "disagree": 0, "too_close_to_tell": 2}, "mean_difference": 0.00667, "mean_absolute_difference_as_percent_of_the_mean_size": 1.1, "mean_absolute_difference_in_changes_between_members_as_percent_of_their_mean_size": 3.3}, "CCSD(T) against ωB97M-V": {"on_each_member's_sign": {"agree": 9, "disagree": 0}, "on_each_pair's_order": {"agree": 34, "disagree": 0, "too_close_to_tell": 2}, "mean_difference": -0.0433, "mean_absolute_difference_as_percent_of_the_mean_size": 2.8, "mean_absolute_difference_in_changes_between_members_as_percent_of_their_mean_size": 7.3}}}]}